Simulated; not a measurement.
{"formula": "CoSnF4", "space_group": "P-1", "property": "electric field gradients and quadrupole couplings", "method": {"name": "r²SCAN+U (U = 2.3 eV on Co)", "program": "dft", "known_error": "In our tests on 74 crystals, none a known magnet or with a U, 83 quadrupole couplings lay typically 10% from the measured ones, but small ones can be far off, and in four salts with nearly degenerate d orbitals Fe's Mössbauer splittings were mostly 1.6 to 3 times too large."}, "notes": ["The gradients are for atoms at rest. Vzz is the tensor's principal value of largest size. A coupling is the size of eQVzz/h, for the isotope's tabulated quadrupole moment Q (Stone, IAEA, INDC(NDS)-0833, 2021). A site's number counts its element's sites in the structure's order.", "Spin–orbit coupling is left out, which can move the gradients at and beside Sn. In our tests it moved some heavy elements' by next to nothing, and Bi's in Bi₂Se₃ by over half.", "The gradients are those of the magnetic state, whose order, uneven filling of the orbitals or slight distortion can give a site a gradient or an asymmetry that the structure's symmetry forbids. Where it makes a site's atoms differ, the largest is given. An NQR line leaves out the hyperfine field of that order, which would split it.", "The remaining notes are on the crystal's structure and ground state.", "In our tests on five chlorides and bromides, the gap in r²SCAN with a U was up to 1.5 eV too narrow. We have tested no fluoride, whose gap may be several eV too narrow.", "r²SCAN+U can choose the wrong magnetic order, or give one to a crystal that really has none."], "caution": "Some of these results are doubtful; see the notes after them.", "structure": {"cell": {"a": 5.039, "b": 5.478, "c": 6.694, "alpha": 72.63, "beta": 70.98, "gamma": 90.05}, "sites": [["Co", "1a", 0, 0, 0], ["Co", "1e", 0.5, 0.5, 0], ["Sn", "2i", 0.2304, 0.7338, 0.5675], ["F", "2i", 0.0199, 0.976, 0.3088], ["F", "2i", 0.1814, 0.4549, 0.3034], ["F", "2i", 0.2385, 0.3499, 0.8739], ["F", "2i", 0.3431, 0.8256, 0.8752]], "relaxed_in": "r²SCAN+U (U = 2.3 eV on Co)", "starting_structure": "a calculated one from the Alexandria database"}, "values": {"sites": {"Co1": {"Vzz_1e21_V_per_m2": -8.78, "asymmetry": 0.82, "Vzz_axis": "at 44° to its shortest bond (to F)", "isotope": "59Co", "quadrupole_coupling_size_MHz": 89.2, "highest_NQR_line_MHz": 17.7}, "Co2": {"Vzz_1e21_V_per_m2": 9.08, "asymmetry": 0.29, "Vzz_axis": "at 59° to its shortest bond (to F)", "isotope": "59Co", "quadrupole_coupling_size_MHz": 92.3, "highest_NQR_line_MHz": 19.6}, "Sn": {"Vzz_1e21_V_per_m2": -18.7, "asymmetry": 0.27}, "F1": {"Vzz_1e21_V_per_m2": -6.86, "asymmetry": 0.11}, "F2": {"Vzz_1e21_V_per_m2": 8.08, "asymmetry": 0.79}, "F3": {"Vzz_1e21_V_per_m2": -7.19, "asymmetry": 0.58}, "F4": {"Vzz_1e21_V_per_m2": 6.02, "asymmetry": 0.59}}}, "ground_state": {"method": "r²SCAN+U", "program": "dft", "energy_above_hull_meV_per_atom": 24, "magnetic_order": "antiferromagnetic"}, "notes_on_the_results": {"notes": ["By Löwdin's projections, Co1's d orbitals hold 7.18 electrons, and dxy + dx²−y² − (dxz + dyz)/2 − dz² is −0.27, with z along the axis of Vzz; Co2's d orbitals hold 7.18 electrons, and dxy + dx²−y² − (dxz + dyz)/2 − dz² is +0.27, with z along the axis of Vzz. These counts move charge from anions to cations, so they compare only between sites with like neighbours, and to about 0.03 electron. A positive imbalance makes Vzz more positive, but uneven p orbitals, which aren't counted, often outweigh it.", "Where the asymmetry is near 1, Vzz's sign and axis say little.", "The remaining notes are on the crystal's structure and ground state.", "The electrons with a U may settle in several states, and this is the lowest that a search found in this cell."]}, "run_times": {"this_property": ["r²SCAN+U single point with electric field gradients (24 atoms, 140 k-points, spin-polarised): 56 s on 16 vCPUs (AMD EPYC).", "r²SCAN+U single point (24 atoms, 140 k-points, spin-polarised): 73 s on 16 vCPUs (AMD EPYC).", "Together these used 34 vCPU-minutes."]}}